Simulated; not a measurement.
{"formula": "La2Pd3Ga4Si", "space_group": "P-4m2", "property": "Bader charges", "method": {"name": "r²SCAN, with Bader's analysis of the density", "program": "our DFT code", "known_error": "In our tests on over 100 crystals, our DFT code's and VASP's mean charges of an element differed by 0.01 e in the median, and by about 0.3 e at most, in perchlorates, where our DFT code's match a calculation with all the electrons."}, "notes": ["Sites are numbered by element in the order of the structure's list, and are given only where an element's atoms differ by 0.05 e or more.", "A Bader charge is not an oxidation state: in a salt it's usually smaller, and in an alloy it also counts how the atoms share the space.", "Our own script averages the atoms' charges, and gives any maximum of the density on a bond between two like atoms of a non-metal or metalloid to those atoms.", "Electrons between the atoms, as in an electride, count as an atom's unless the density has a maximum there."], "structure": {"cell": {"a": 4.336, "c": 10.378}, "sites": [["La", "2g", 0, 0.5, 0.2506], ["Pd", "1a", 0, 0, 0], ["Pd", "2g", 0, 0.5, 0.6273], ["Ga", "1c", 0.5, 0.5, 0.5], ["Ga", "1d", 0, 0, 0.5], ["Ga", "2g", 0, 0.5, 0.8662], ["Si", "1b", 0.5, 0.5, 0]], "relaxed_in": "r²SCAN", "starting_structure": "a calculated one from the Alexandria database"}, "values": {"mean_charges_e": {"La": 1.58, "Pd": -1.01, "Ga": 0.09, "Si": -0.48}, "charges_of_unlike_sites_e": {"Pd1": -0.83, "Pd2": -1.1, "Ga1": 0.16, "Ga2": 0.15, "Ga3": 0.02}, "mean_basin_volumes_Å3": {"La": 22.0, "Pd": 21.9, "Ga": 16.3, "Si": 20.3}}, "ground_state": {"method": "r²SCAN", "program": "our DFT code", "energy_above_hull_meV_per_atom": 80, "magnetic_order": "none"}, "run_times": {"this_property": ["Our DFT code, r²SCAN single point with Bader charges (10 atoms, 432 k-points): 35 s on 4 vCPUs (AMD EPYC)."]}}